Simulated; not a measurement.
{"formula": "CsF2", "space_group": "I4/mmm", "property": "refractive index and optical absorption", "method": {"name": "r²SCAN by independent particles, moved to HSE06's gap, without excitons, local fields, phonons or spin–orbit coupling", "program": "dft", "known_error": "We have no test on magnets, and in our tests on 54 other crystals with direct gaps over 1.2 eV, it missed the refractive index measured below the gap by 3% on average."}, "notes": ["In a magnet one shift for all transitions is crude, and those within an ion's own shell, which colour many such crystals, are missing.", "The onsets share the error of HSE06's gap. We have no test on such magnets, and in our tests on 44 magnetic insulators of 3d metals HSE06 missed the measured gap by 0.7 eV on average.", "The remaining notes are on the crystal's structure and ground state.", "Where the moments lie on non-metals, the gap in r²SCAN can be far narrower than a hybrid functional's.", "r²SCAN can choose the wrong magnetic order, or give one to a crystal that really has none."], "caution": "Some of these results are doubtful; see the notes after them.", "structure": {"cell": {"a": 4.18, "c": 7.905}, "sites": [["Cs", "2a", 0, 0, 0], ["F", "4e", 0, 0, 0.3762]], "relaxed_in": "r²SCAN", "starting_structure": "a calculated one from the Alexandria database"}, "values": {"refractive_index_at_long_wavelengths": 1.54, "electronic_permittivity": 2.4, "refractive_index_at_589_nm": 1.57, "refractive_index_at_589_nm_by_polarisation": {"across c": 1.43, "along c": 1.84}, "birefringence_at_long_wavelengths": 0.352, "birefringence_at_589_nm": 0.412, "abbe_number": 27, "onset_of_direct_absorption_at_1_per_μm_eV": 4.49, "onset_above_band_gap_eV": 0.08, "onset_of_direct_absorption_at_10_per_μm_eV": 4.75, "direct_absorption_at_589_nm_per_μm": 0, "efficiency_of_an_ideal_solar_cell_0.5_μm_thick_by_direct_absorption_percent": 0.0}, "ground_state": {"method": "r²SCAN", "program": "dft", "energy_above_hull_meV_per_atom": 0, "magnetic_order": "antiferromagnetic"}, "notes_on_the_results": {"notes": ["Every transition is moved up by 1.91 eV, which makes the least direct gap 4.41 eV, as in HSE06. That is also its band gap.", "The transition across r²SCAN's least direct gap is weak: its Kane energy 2|p|²/m is 0.01 eV, as a mean over polarisations (0.00 across c and 0.04 along c). The first transition at that point whose mean Kane energy is 1 eV or more lies 0.94 eV higher.", "Some polarisation reaches 1 per μm at 4.41 eV, but from 6.02 to 7.49 eV none does, and only at 10.79 eV do they all. By axis, it is first reached at 5.25 eV across c and 4.42 eV along c. In between, the strongest absorption falls back to 0.00 per μm, at 6.16 eV.", "Up to 11 eV, the mean ε₂, smoothed by 0.1 eV, has peaks of 2.0 at 4.8 eV, 7.5 at 5.5 eV, 0.10 at 7.6 eV and 0.35 at 8.7 eV.", "The mean indices, the absorption, its onsets and the efficiency are from n and k averaged over the three principal polarisations, whose permittivities are the eigenvalues of the complex tensor. The electronic permittivity is the mean of those eigenvalues in the static limit, and so needn't be the mean index squared.", "At photon energies where a polarisation has a negative ε₁ and an ε₂ under 0.05, it reflects light and hardly absorbs it, so its k counts as zero in the absorption, the onsets and the efficiency.", "The order of its spins splits polarisations that the given structure makes alike, so the spread of the onsets is unsure, and the birefringence may owe something to that order."]}, "run_times": {"this_property": ["HSE06 single point with band energies (6 atoms, 64 k-points, bands at 3 k-points, spin-polarised): 15 s on 16 vCPUs (Intel Xeon).", "r²SCAN single point with independent-particle optics (6 atoms, 300 k-points, 50 bands, k·p interpolation between the k-points, spin-polarised): 1.9 min on 4 vCPUs (Intel Xeon).", "r²SCAN single point with independent-particle optics (6 atoms, 300 k-points, 1 k-point for the optics, 11 empty bands, spin-polarised): 29 s on 4 vCPUs (Intel Xeon).", "Together these used 14 vCPU-minutes."]}}